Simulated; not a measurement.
{"formula": "RbCdCl2F", "space_group": "P4/mmm", "property": "spin–orbit splittings at the band edges", "method": {"name": "r²SCAN with spin–orbit coupling", "program": "dft", "known_error": "In our tests on 11 semiconductors with no atom heavier than tellurium, r²SCAN's split-off energies were typically 5% under the measured ones (in Carrier and Wei, arXiv:cond-mat/0403409), while its gaps are usually too narrow, and its spin splittings have had only one test against measurement (Sakano et al., arXiv:1205.3005)."}, "notes": ["The bands, and so the gap, were made self-consistent with spin–orbit coupling, with no atom moved.", "The crystal has an inversion, which with time reversal keeps every level twofold, so no band's spins are split.", "The remaining notes are on the crystal's structure and ground state.", "The gap of a halide in r²SCAN+rVV10 is typically 25 to 35% too narrow, by our tests."], "values": {"r²SCAN_gap_without_the_coupling_eV": 3.19, "r²SCAN_gap_with_the_coupling_eV": 3.18, "valence_top_at": "A", "conduction_bottom_at": "Γ", "valence_spin_splitting_meV": 0, "valence_spin_splitting_coefficient_α_eV_Å": 0, "conduction_spin_splitting_meV": 0, "conduction_spin_splitting_coefficient_α_eV_Å": 0}, "structure": {"cell": {"a": 5.246, "c": 4.336}, "sites": [["Rb", "1a", 0, 0, 0], ["Cd", "1d", 0.5, 0.5, 0.5], ["Cl", "2e", 0, 0.5, 0.5], ["F", "1c", 0.5, 0.5, 0]], "relaxed_in": "r²SCAN+rVV10", "starting_structure": "a calculated one, made by putting other elements into a structure from the Materials Project or the Crystallography Open Database and relaxing it with the learned potential PET-OMat"}, "ground_state": {"method": "r²SCAN+rVV10", "program": "dft", "energy_above_hull_meV_per_atom": 33, "magnetic_order": "none"}, "notes_on_the_results": {"notes": ["Without the coupling, neither edge is a threefold level that lies clear of the other bands, so no split-off energy is given."]}, "run_times": {"this_property": ["r²SCAN single point, 2 runs (5 atoms): 5 s (72 k-points) and 6 s (300 k-points) on 4 vCPUs (Intel Xeon).", "r²SCAN single point with band energies, 2 runs (5 atoms, 72 k-points): 5 s (bands at 6 k-points) and 7 s (bands at 59 k-points) on 4 vCPUs (Intel Xeon).", "r²SCAN+SOC single point with band energies (5 atoms, 72 k-points, with a search for the band edges over many further k-points): 5 s on 16 vCPUs (Intel Xeon).", "Together these used 2.9 vCPU-minutes."]}}